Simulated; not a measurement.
{"formula": "TlCuPaTe4", "space_group": "P2_1/m", "property": "magnetic ground state among collinear orders", "method": {"name": "r²SCAN+rVV10", "program": "dft", "known_error": "On compounds of Ce, Yb and the actinides in our tests, it told rightly whether a magnet has a net moment or is an antiferromagnet in 29 of 41, and gave moments to 30 of 43 that have no magnetic order. Its competing phases and elements may have used any of our builds. Put on one zero, their energies agreed within 0.13 meV per atom in nine of ten, but about one magnetic run in fifty ended in another state."}, "notes": ["The values leave out spin–orbit coupling.", "Few compounds of Pa have been made, so a missing competing phase is likelier than usual.", "DFT can miss strong correlation in the 5f bands of protactinium, so the real states at the Fermi level may be quite different."], "values": {"magnetic_order": "none", "kind_of_order_is_decided_in_this_method": true, "net_moment_μB_per_formula_unit": 0.0}, "structure": {"cell": {"a": 7.354, "b": 6.255, "c": 9.569, "beta": 108.9}, "sites": [["Tl", "2e", 0.2379, 0.25, 0.0529], ["Cu", "2e", 0.7262, 0.25, 0.6706], ["Pa", "2e", 0.2731, 0.25, 0.5636], ["Te", "2e", 0.5629, 0.25, 0.8657], ["Te", "2e", 0.5638, 0.25, 0.3946], ["Te", "4f", 0.0174, 0.5056, 0.712]], "relaxed_in": "r²SCAN+rVV10", "starting_structure": "a calculated one from the Alexandria database"}, "ground_state": {"method": "r²SCAN+rVV10", "program": "dft", "energy_above_hull_meV_per_atom": 0}, "notes_on_the_results": {"notes": ["No lower state came from starting with parallel or opposed spins. The first, coarse run had moments, which died in the relaxation.", "Spin–orbit coupling takes the ground state's density of states at the Fermi level from 0.19 to 0.29 per eV per atom."]}}